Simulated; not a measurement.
{"formula": "ZrGe2O6", "space_group": "C2/c", "property": "point defect", "of": {"defect": "Sb on Ge's site"}, "method": {"name": "DD-RSH-CAM supercell at one k-point, with the atoms held where r²SCAN left them after a search in PBEsol, and corrected for its size", "program": "VASP 6.6.1, with our DFT code for the band gap and the permittivities, and pydefect 0.10.1 for the correction", "known_error": "Seventeen donors' levels were 0.19 eV from measured ones on average, but the six deeper than 0.1 eV were 0.4 off and the worst 1.7."}, "notes": ["Charges from +1 to −1 were calculated, in a supercell of 72 atoms whose images lie 10.2 Å apart. There, at one mean-value k-point, away from Γ, VASP relaxed 13 defect structures with PBEsol, and then, with r²SCAN, the best at each charge that the defect held. A relaxation stops, often at its first step in the second functional, once it is predicted to gain under 4 meV more in the first or 8 meV in the second, and that gain is counted. One that runs out of steps may have up to 50 meV left. The size correction (after Kumagai and Oba) uses a static permittivity of 7.7 to 9.5 by axis.", "VASP then ran DD-RSH-CAM on three of the defect's structures and on the perfect cell, with the atoms held. Those are the states that were stable in r²SCAN or might become so, and the hybrid hasn't tested any other charge. The valence-band top is the perfect cell's highest level, moved by r²SCAN's step from its k-point to the true top, and the gap of 8.2 eV is DD-RSH-CAM's by our DFT code. DD-RSH-CAM's share of exact exchange falls from 100% at short range to 31% at long range, which is the inverse of the crystal's electronic permittivity, and is half way between at 0.4 Å. Where a band edge is made of d levels whose shell isn't full, DD-RSH-CAM's gap can be far too wide: by 1 to 3 eV in the monoxides from MnO to NiO (Liu et al., 2020, J. Phys.: Condens. Matter 32, 015502). In our tests it is 0.7 eV too wide in TiO₂, whose shell is empty, and in LiCoO₂, whose cobalt has no moment, it is 6.5 eV where HSE06 gives 4.2.", "Only the nearest neighbours are listed, so longer bonds may be left out.", "The remaining notes are on the crystal's structure and ground state.", "The gap in r²SCAN is typically 20 to 30% too narrow, by our tests."], "caution": "Some of these results are doubtful; see the notes after them.", "structure": {"cell": {"a": 10.239, "b": 9.358, "c": 5.659, "beta": 109.38}, "sites": [["Zr", "4e", 0, 0.1094, 0.25], ["Ge", "8f", 0.2014, 0.4182, 0.2507], ["O", "8f", 0.1159, 0.0618, 0.6303], ["O", "8f", 0.1339, 0.492, 0.9538], ["O", "8f", 0.1455, 0.2426, 0.23]], "relaxed_in": "r²SCAN", "starting_structure": "a calculated one from the Alexandria database"}, "values": {"host_band_gap_eV": 8.2, "stable_charges": [1, -1], "transition_levels": [{"charges": "+1/-1", "above_valence_band_eV": 5.28, "below_conduction_band_eV": 2.91}]}, "ground_state": {"method": "r²SCAN", "program": "our DFT code", "energy_above_hull_meV_per_atom": 69, "magnetic_order": "none"}, "notes_on_the_results": {"notes": ["As the Fermi level rises through the gap, the defect's charge goes from +1 to −1. (+1/−1) lies 5.28 eV above the valence-band top and 2.91 eV below the conduction-band bottom. It takes more than one electron at once (negative U), and there the charge 0 lies 0.55 eV higher.", "Counting from the valence-band top, the study from r²SCAN's energies, in HSE06's gap of 6.1 eV, has (+1/−1) at 3.38 eV. That puts (+1/−1) 2.67 eV below HSE06's conduction-band bottom.", "At a charge of +1, it has 5 O at 1.86 to 2.21 Å, where Ge had 4 O at 1.73 to 1.77 Å, and lies 0.4 Å off the site. At a charge of −1, it has 3 O at 1.95 to 2.06 Å, where Ge had 4 O at 1.73 to 1.77 Å (of which 1 O is now 2.73 Å away), and lies 0.5 Å off the site, and one O atom has moved 1.7 Å away from the defect's site.", "At a charge of −1, DD-RSH-CAM leaves a force of 2.4 eV/Å, net of any in the perfect cell, on an atom, so that state might gain up to some tenths of an eV by relaxing."]}, "run_times": {"this_property": ["Our DFT code, r²SCAN DFPT permittivity and Born charges with their ground state (18 atoms, 36 k-points, further k-points of its own for the field's response): 20 s on 16 vCPUs (AMD EPYC).", "Our DFT code, RPA@r²SCAN dielectric matrix at one q-point with its ground state (18 atoms, 2 k-points, 1,067 empty bands, 150 eV screening cutoff): 24 s on 16 vCPUs (AMD EPYC).", "Our DFT code, DD-RSH-CAM single point (18 atoms, 24 k-points): 51 s on 16 vCPUs (AMD EPYC).", "Our DFT code, DD-RSH-CAM's screened stand-in single point with band energies (18 atoms, 24 k-points, bands at 1 k-point): 75 s on 16 vCPUs (AMD EPYC).", "Our DFT code, r²SCAN single point (18 atoms, 36 k-points): 9 s on 4 vCPUs (AMD EPYC).", "Our DFT code, HSE06 single point with band energies (18 atoms, 24 k-points, bands at 1 k-point): 59 s on 16 vCPUs (AMD EPYC).", "Our DFT code, r²SCAN single point with band energies (18 atoms, 75 k-points, bands at 4 k-points): 16 s on 4 vCPUs (AMD EPYC).", "Our DFT code, r²SCAN DFPT Γ-point phonons, permittivity and Born charges with their ground state (18 atoms, 36 k-points, further k-points of its own for the field's response): 51 s on 16 vCPUs (AMD EPYC).", "pydefect, finite-size charge corrections, 13 runs: 2 to 3 s each on 4 vCPUs (AMD EPYC), summing to 36 s.", "Its runs, timed or not, include those on the perfect crystal, and the semilocal search for the defect's structures."]}}